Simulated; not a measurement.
{"formula": "LiFe(HPO3)2", "space_group": "I-42d", "property": "altermagnetism and spin splitting", "method": {"name": "r²SCAN+U (U = 2.5 eV on Fe)", "program": "dft", "known_error": "Its classing of a given order agreed with a second analysis for all 137 antiferromagnets in our tests, and r²SCAN overstated the largest splitting by 40% in the one metal that we set against photoemission (Yang et al., arXiv:2405.12575)."}, "notes": ["These values belong to the calculated collinear order, which may well not be the real one, and another order would have others.", "The remaining notes are on the crystal's structure and ground state.", "In our tests on oxides, the gap in r²SCAN with a U missed measured ones by 0.5 eV on average, and was about as often too wide as too narrow.", "r²SCAN+U can choose the wrong magnetic order, or give one to a crystal that really has none."], "structure": {"cell": {"a": 10.606, "c": 9.981}, "sites": [["Li", "8d", 0.0619, 0.25, 0.125], ["Fe", "8d", 0.7823, 0.25, 0.125], ["H", "16e", 0.0682, 0.6195, 0.8382], ["P", "16e", 0.0534, 0.7499, 0.8486], ["O", "16e", 0.0725, 0.7121, 0.2541], ["O", "16e", 0.0777, 0.2158, 0.7999], ["O", "16e", 0.1563, 0.688, 0.4875]], "relaxed_in": "r²SCAN+U (U = 2.5 eV on Fe)", "starting_structure": "a measured one from the Crystallography Open Database"}, "values": {"is_altermagnet": true, "largest_spin_moment_within_a_sphere_μB": 4.06, "wave_type": "d", "mean_splitting_in_the_top_1_eV_of_filled_states_eV": 0.019, "mean_splitting_in_the_bottom_1_eV_of_empty_states_eV": 0.001, "largest_splitting_in_those_filled_states_eV": 0.127, "is_clearly_below_other_sorts_of_order": null, "best_other_order_less_best_altermagnet_meV_per_magnetic_atom": 1.9}, "ground_state": {"method": "r²SCAN+U", "program": "dft", "energy_above_hull_meV_per_atom": 43, "magnetic_order": "antiferromagnetic"}, "notes_on_the_results": {"notes": ["In the calculated order, spins are parallel out to 5.04 Å, and opposed in all of the Fe–Fe pairs at 5.56 Å and in all at 6.18 Å. The real crystal's pattern can be another.", "It is an altermagnet, of d-wave type. No translation or inversion takes one spin's atoms to the other's, but a fourfold rotoinversion does. So the two spins' bands are split, with a sign that changes across two surfaces through Γ. Of the orders that were searched, the best that isn't an altermagnet lies 1.9 meV per Fe higher. That compares the best order of each sort on the structure and k-points of the search's rougher runs, and so leaves out what each gains by relaxing. An order that alternates from cell to cell is no altermagnet. For each of the 3 distinct ways to double the cell, the one that is most like this order was also run, with no atom moved from this order's own relaxed structure. The lowest of those, which alternates across the (101) planes, lies 2.8 meV per Fe higher. The energy that is given for the best other order counts the lowest of the doubled cells too.", "The splittings leave out spin–orbit coupling, and are between each band and the same band of the other spin at its k-point. A mean splitting is over a mesh of 251 k-points that is skewed to keep off the planes where symmetry allows no splitting. The largest splitting found in the top 1 eV of the filled states is 0.13 eV, between −1.01 and −0.89 eV from the valence top, at a point near k = (0.5, 0, 0.33). Bands are paired in order of energy, which understates a splitting where they cross. Here k is in the reciprocal axes of the conventional cell."]}, "run_times": {"this_property": ["r²SCAN+U single point with band energies (48 atoms, 4×4×4 k-mesh, bands at 125 k-points, spin-polarised): 3.3 min on 16 vCPUs (AMD EPYC).", "r²SCAN+U single point, 4 runs (spin-polarised): from 26 s (48 atoms, 32 k-points) to 54 s (96 atoms, 16 k-points) on 16 vCPUs (AMD EPYC), summing to 2.8 min.", "Together these used 98 vCPU-minutes."]}}